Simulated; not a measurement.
{"formula": "Ba3Ta6Si4O26", "space_group": "P-62m", "property": "elastic stiffness", "method": {"name": "r²SCAN, from the stresses under strains of about 1% with the atoms relaxed, at 0 K", "program": "dft", "known_error": "In our tests of r²SCAN on semiconductors and insulators without moments, the bulk modulus was typically 6% from the measured one (167 crystals), and the shear modulus 4%, mostly too high (57)."}, "notes": ["The constants are the independent ones, in Voigt's notation, with x along a and y in the plane of a and b.", "The first three moduli are a polycrystal's, as Hill's means of Reuss's and Voigt's bounds, and they give the sound speeds and the Debye temperature. The hydrostatic bulk modulus is a single crystal's, in the limit of zero pressure. The minimum conductivity is Cahill's estimate of what vibrations alone would carry in the same solid fully disordered, at high temperature, and isn't the crystal's.", "An elastically stable crystal can still have unstable vibrations.", "The values leave out spin–orbit coupling.", "The remaining notes are on the crystal's structure and ground state.", "In a wide-gap oxide of Ti, V, Nb, Ta, Mo or W, the gap in r²SCAN is typically 0 to 15% below the measured edge of absorption, by our tests."], "structure": {"cell": {"a": 9.034, "c": 7.737}, "sites": [["Ba", "3f", 0.3972, 0, 0], ["Ta", "6i", 0.7618, 0, 0.256], ["Si", "4h", "1/3", "2/3", 0.2933], ["O", "2d", "1/3", "2/3", 0.5], ["O", "3f", 0.773, 0, 0], ["O", "3g", 0.7197, 0, 0.5], ["O", "6i", 0.1786, 0, 0.2676], ["O", "12l", 0.1826, 0.6948, 0.2151]], "relaxed_in": "r²SCAN", "starting_structure": "a measured one from the Crystallography Open Database"}, "values": {"bulk_modulus_GPa": 112, "shear_modulus_GPa": 82.5, "young_modulus_GPa": 199, "poisson_ratio": 0.2, "elastically_stable": true, "elastic_constants_GPa": {"C11": 260, "C12": 89.7, "C13": 19.2, "C33": 238, "C44": 64.8}, "density_g_per_cm3": 6.15, "hydrostatic_bulk_modulus_GPa": 110, "bulk_modulus_bounds_GPa": [110, 113], "shear_modulus_bounds_GPa": [80.0, 85.0], "universal_anisotropy_index": 0.34, "bulk_over_shear_modulus": 1.35, "young_moduli_along_x_y_z_GPa": [229, 229, 236], "linear_compressibilities_along_x_y_z_per_TPa": [2.65, 2.65, 3.77], "longitudinal_sound_speed_km_per_s": 6.0, "transverse_sound_speed_km_per_s": 3.66, "mean_sound_speed_km_per_s": 4.04, "debye_temperature_K": 499, "minimum_lattice_thermal_conductivity_W_per_m_K": 1.3}, "ground_state": {"method": "r²SCAN", "program": "dft", "energy_above_hull_meV_per_atom": 0, "magnetic_order": "none"}, "run_times": {"this_property": ["r²SCAN relaxation in a fixed cell for the elastic constants, 5 runs (39 atoms, 4×4×4 k-mesh): from 27 s (2 steps) to 2.1 min (8 steps) on 16 vCPUs (AMD EPYC), summing to 6.0 min."]}}